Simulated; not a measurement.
{"formula": "Nd2OSeF2", "space_group": "P6_3/m", "property": "relaxed structure and formation energy", "method": {"name": "r²SCAN", "program": "our DFT code", "known_error": "On compounds of trivalent lanthanides with 4f in the core in our tests, it missed measured volumes by 1.5% and five formation enthalpies by 0.1 eV per atom on average. Its competing phases and elements may have used any of our builds. Put on one zero, their energies agreed within 0.13 meV per atom in nine of ten, but about one magnetic run in fifty ended in another state."}, "notes": ["A learned potential took the relaxation's first steps, and DFT finished it. No distortion of lower symmetry was looked for, except any that an order of spins or orbitals brings, so the crystal may be unstable against one.", "The hull is built from a list of measured and predicted phases of these elements, in the same method. Most of those were relaxed by a learned potential and then loosely by DFT, which in a few left the potential's cell as it was.", "A label such as Nd1 counts that element's sites, in the structure's order.", "Our list of phases has no other structure of this formula, so none was compared.", "Nd is calculated as trivalent, with its 4f electrons held in the core, so their moment and levels are left out. Its PAW file is pslibrary's, regenerated with an added f projector that was set by agreement with VASP.", "Holding 4f in the core leaves false steps in formation energy from one lanthanide to the next. In our tests against measurement, and relative to La₂O₃, the sesquioxides in plain r²SCAN are bound too weakly by 0.4 eV for each Pr, 0.25 for Nd and 0.1 for Sm, and too strongly by up to 0.1 for Tb to Er and 0.2 for Tm. Gd's and Lu's, with 4f in the valence, are 0.15 and 0.2 too weak on that scale. The steps are smaller in alloys. The energy above the hull mostly cancels these steps. A frozen 4f shell overstates the lanthanides' contraction. In our r²SCAN tests against measured cells, insulators' volumes were typically 2% too large with Pr or Nd and 1 to 2% too small with Dy to Tm, against 0.5% too large with Y, La or Lu.", "The gap in r²SCAN is usually too narrow, but the 4f levels that are left out, above all Pr's and Tb's, can really lie inside a wide gap, and make the real one narrower still."], "structure": {"cell": {"a": 13.825, "c": 3.89}, "sites": [["Nd", "6h", 0.0552, 0.289, 0.25], ["Nd", "6h", 0.1191, 0.6038, 0.25], ["O", "6h", 0.4272, 0.0149, 0.25], ["Se", "6h", 0.4861, 0.2813, 0.25], ["F", "6h", 0.0672, 0.7522, 0.25], ["F", "6h", 0.2097, 0.108, 0.25]], "relaxed_in": "r²SCAN", "before_relaxation": {"source": "a calculated one from the Materials Project", "space_group": "P6_3/m", "cell": {"a": 13.926, "c": 3.908}, "sites": [["Nd", "6h", 0.055, 0.2897, 0.25], ["Nd", "6h", 0.1186, 0.6029, 0.25], ["O", "6h", 0.4276, 0.0149, 0.25], ["Se", "6h", 0.4872, 0.2819, 0.25], ["F", "6h", 0.0678, 0.7518, 0.25], ["F", "6h", 0.2107, 0.1087, 0.25]]}}, "values": {"formation_energy_eV_per_atom": -3.688, "energy_above_hull_meV_per_atom": 0, "band_gap_eV": 3.17, "gap_is_direct": true, "least_direct_gap_eV": 3.17, "density_g_per_cm3": 6.52, "volume_Å3_per_atom": 17.89, "magnetic_order_without_4f_moments": "none", "dimensions_of_bonding": 3, "is_polar": false, "nearest_neighbours_Å": {"Nd–O": 2.35, "Nd–F": 2.44, "Nd–Se": 3.12}, "neighbours": {"Nd1": "1 O at 2.35 Å, 6 F at 2.44 to 2.50 Å and 2 Se at 3.14 Å", "Nd2": "3 O (1 at 2.35 and 2 at 2.36 Å), 1 F at 2.49 Å and 4 Se (2 at 3.12 and 2 at 3.14 Å) [1 more Se at 4.00 Å]", "O": "4 Nd (2 at 2.35 and 2 at 2.36 Å)", "Se": "6 Nd (2 at 3.12 and 4 at 3.14 Å)", "F1": "4 Nd (2 at 2.45, 1 at 2.49 and 1 at 2.50 Å)", "F2": "3 Nd (1 at 2.44 and 2 at 2.47 Å)"}, "shortest_distances_of_other_pairs_Å": {"Nd–Nd": 3.66}, "lowest_mixture_of_other_formulas": [{"formula": "Nd2SeF4", "space_group": "R-3m", "share_of_atoms": 0.583, "formation_energy_eV_per_atom": -3.945, "structure_is_by_analogy": true}, {"formula": "Nd2O2Se", "space_group": "P-3m1", "share_of_atoms": 0.417, "formation_energy_eV_per_atom": -3.303, "structure_is_from": "the Materials Project"}], "energy_above_that_mixture_meV_per_atom": -10}, "notes_on_the_results": {"notes": ["Through its 1 O, 2 Se and 6 F, Nd1 shares faces with 4 Nd, edges with 6 Nd, and corners with 4 Nd. Through its 3 O, 4 Se and 1 F, Nd2 shares faces with 4 Nd, edges with 6 Nd, and corners with 8 Nd.", "The formation energy is relative to double hcp Nd, O₂ molecules, trigonal Se and F₂ molecules.", "The relaxed crystal is itself among the listed phases, one from the Materials Project, and the Materials Project or the COD lists a sample in its space group.", "No moments survive from a start with parallel spins.", "The band gap is direct, at Γ."]}, "run_times": {"relaxation_and_ground_state": ["The learned potential PET-OMat, first guess at the structure, which DFT may not use (36 atoms): 9 s on 4 vCPUs (AMD EPYC).", "Our DFT code, r²SCAN single point, 2 runs (36 atoms): 16 s (24 k-points, spin-polarised) and 16 s (90 k-points) on 16 vCPUs (AMD EPYC).", "Our DFT code, r²SCAN relaxation (36 atoms, 24 k-points, 6 steps): 19 s on 16 vCPUs (AMD EPYC).", "Our DFT code, r²SCAN single point with band energies (36 atoms, 24 k-points, bands at 40 k-points): 25 s on 16 vCPUs (AMD EPYC).", "Our DFT code, r²SCAN single point with band energies (36 atoms, 24 k-points, bands at 3 k-points): 31 s on 4 vCPUs (AMD EPYC).", "Together these used 23 vCPU-minutes."]}}